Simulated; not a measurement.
{"formula": "Ra2PdO4", "space_group": "I4/mmm", "property": "relaxed structure and formation energy", "method": {"name": "r²SCAN", "program": "dft", "known_error": "On oxides and halides in our tests, it missed measured formation enthalpies by 0.07 eV per atom and volumes by 1% on average."}, "notes": ["A learned potential took the relaxation's first steps, and DFT finished it. No distortion of lower symmetry was looked for, except any that an order of spins or orbitals brings, so the crystal may be unstable against one.", "The values with spin–orbit coupling rest on a further run, with no atom moved. All the others leave it out.", "The hull is built from a list of measured and predicted phases of these elements, in the same method. Most of those were relaxed by a learned potential and then loosely by DFT, which in a few left the potential's cell as it was.", "In our tests the cohesive energies of 22 transition metals missed by 0.4 eV per atom on average, and a compound carries its elements' errors in proportion.", "The states at the Fermi level are averaged over about 0.1 eV.", "A label such as O1 counts that element's sites, in the structure's order.", "The formation energy is relative to bcc Ra, fcc Pd (ferromagnetic in r²SCAN, unlike the real metal; the moments lower that metal by about 10 meV per Pd atom) and O₂ molecules.", "Our list of phases has no other structure of this formula, so none was compared.", "Nearly all the compounds of Ra from which the hull is built are copies of like elements' compounds, so a missing competing phase is likelier than usual.", "Radium has no stable isotope, so this crystal is radioactive."], "structure": {"cell": {"a": 4.139, "c": 13.577}, "sites": [["Ra", "4e", 0, 0, 0.358], ["Pd", "2a", 0, 0, 0], ["O", "4c", 0, 0.5, 0], ["O", "4e", 0, 0, 0.1494]], "relaxed_in": "r²SCAN", "before_relaxation": {"source": "a guess, made by putting other elements into another crystal's structure, with its cell estimated from like compounds, by learned potentials and a fit to DFT's volumes", "space_group": "I4/mmm", "cell": {"a": 4.163, "c": 13.382}, "sites": [["Ra", "4e", 0, 0, 0.3604], ["Pd", "2a", 0, 0, 0], ["O", "4c", 0, 0.5, 0], ["O", "4e", 0, 0, 0.1577]]}}, "values": {"formation_energy_eV_per_atom": -1.855, "energy_above_hull_meV_per_atom": 30, "cohesive_energy_eV_per_atom": 4.48, "band_gap_eV": 0.0, "states_at_fermi_level_per_eV_per_atom": 0.52, "unenhanced_sommerfeld_coefficient_mJ_per_K2_per_mol_of_atoms": 1.23, "density_g_per_cm3": 8.89, "volume_Å3_per_atom": 16.61, "magnetic_order": "none", "formation_energy_with_spin_orbit_eV_per_atom": -1.862, "band_gap_with_spin_orbit_eV": 0.0, "states_at_fermi_level_with_spin_orbit_per_eV_per_atom": 0.47, "dimensions_of_bonding": 3, "is_polar": false, "nearest_neighbours_Å": {"Pd–O": 2.03, "Ra–O": 2.83}, "neighbours": {"Ra": "9 O (5 at 2.83 and 4 at 2.93 Å)", "Pd": "6 O (2 at 2.03 and 4 at 2.07 Å) [PdO₆ octahedron]", "O1": "2 Pd at 2.07 Å (180° apart) and 4 Ra at 2.83 Å", "O2": "1 Pd at 2.03 Å and 5 Ra (1 at 2.83 and 4 at 2.93 Å)"}, "shortest_distances_of_other_pairs_Å": {"Ra–Pd": 3.5, "Ra–Ra": 3.85}, "lowest_mixture_of_other_formulas": [{"formula": "Ra4PdO6", "space_group": "R-3c", "share_of_atoms": 0.524, "formation_energy_eV_per_atom": -2.141, "structure_is_by_analogy": true}, {"formula": "RaPdO3", "space_group": "P6_3mc", "share_of_atoms": 0.476, "formation_energy_eV_per_atom": -1.603, "structure_is_by_analogy": true}], "energy_above_that_mixture_meV_per_atom": 30}, "notes_on_the_results": {"notes": ["Through its 9 O, Ra shares faces with 5 Ra and 4 Pd, edges with 4 Ra, and corners with 8 Ra and 1 Pd. Through its 6 O, Pd shares faces with 8 Ra, and corners with 2 Ra and 4 Pd (Pd–O–Pd 180°).", "The relaxed crystal is itself among the listed phases, one built by analogy with a form of Ba₂PdO₄.", "No lower state came from starting with parallel or opposed spins. The first, coarse run had moments, which died in the relaxation."]}, "run_times": {"relaxation_and_ground_state": ["The learned potential PET-MAD, first guess at the structure, which DFT may not use (7 atoms): 12 s on 4 vCPUs (AMD EPYC).", "r²SCAN single point, 11 runs: from 8 s (7 atoms, 200 k-points, light settings) to 94 s (14 atoms, 128 k-points, spin-polarised, light settings) on 4 vCPUs (Intel Xeon), summing to 5.9 min.", "r²SCAN single point (14 atoms, 144 k-points, spin-polarised, light settings): 35 s on 16 vCPUs (Intel Xeon).", "r²SCAN relaxation, 2 runs (7 atoms, 400 k-points, spin-polarised, 8 steps): 29 to 97 s each on 16 vCPUs.", "r²SCAN single point with band energies (7 atoms, 400 k-points, bands at 172 k-points): 26 s on 4 vCPUs (Intel Xeon).", "r²SCAN single point with density of states (7 atoms, 147 k-points, 1,176-point k-mesh for the density of states): 13 s on 4 vCPUs (Intel Xeon).", "r²SCAN+SOC single point with density of states (7 atoms, 147 k-points, 1,176-point k-mesh for the density of states): 45 s on 16 vCPUs (Intel Xeon).", "Together these used 82 vCPU-minutes."]}}